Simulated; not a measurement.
{"formula": "YFeAl3", "space_group": "Pnma", "property": "orbital make-up of the electronic states", "method": {"name": "r²SCAN, with Löwdin's projections of the states", "program": "our DFT code", "known_error": "In our tests on 61 crystals, our DFT code and VASP agreed within 0.05 eV on a centre and 1 point on a share nine times in ten, but another choice of orbitals often changes a share by 10 to 60% of itself, and typically moves a centre by 0.1 eV, or by 0.3 for an early metal's d and 0.7 for a metal's p."}, "notes": ["Our DFT code projects the states on free atoms' orbitals, made orthogonal by Löwdin's method, and our own script averages over energy, so counts and shares are approximate.", "A shell's centre is the mean energy of the middle 80% of its filled states, over all its element's atoms, and its marks are the means around their 10% and 90% points. Its count includes its share of the bonds, so a formally empty shell has one too.", "Energies are from the Fermi level, and states are counted down to −12 eV, or −17 for Y 4d and Al 3p. A shell may have gaps between its marks, so its centre is a mean and needn't be a level. Weight in a distant band can pull a mark far out, and the centre too.", "Densities of states are of both spins, and are converged to about 5%, except beside narrow peaks and in dips. Those at the Fermi level are averaged over about 0.1 eV, so beside a steep edge they take in its tail.", "The rest of the states lies in shells that aren't named, such as most elements' outer s, or in no orbital, as between the atoms. Most metals' empty p shells aren't projected on, so their neighbours' counts and shares take in part of that weight.", "The d shell of Y is wide enough to take in part of the neighbours' states, so its weight in the filled states and at the Fermi level can be too high.", "The remaining notes are on the crystal's structure and ground state.", "r²SCAN puts the magnetic metals Cr, Fe and Co too low in energy beside many of their compounds, so one that has been made can seem unstable, most of all where that element is among its competing phases.", "r²SCAN can give a metal moments that are too large, or that the real one lacks, and can choose the wrong order."], "values": {"filled_shells": {"Y 4d": {"electrons_per_atom": 2.2, "centre_eV": -2.0, "lower_mark_eV": -5.4, "upper_mark_eV": -0.4}, "Fe 3d": {"electrons_per_atom": 7.0, "centre_eV": -2.18, "lower_mark_eV": -3.8, "upper_mark_eV": -0.7}, "Al 3p": {"electrons_per_atom": 2.2, "centre_eV": -3.19, "lower_mark_eV": -7.1, "upper_mark_eV": -0.8}}, "states_at_the_fermi_level_per_eV_per_atom": 0.37, "mean_states_per_eV_per_atom_in_ranges_from_the_fermi_level": {"−1.5 to 0 eV": 0.7, "−0.3 to 0 eV": 0.45, "0 to 0.3 eV": 0.4, "0 to 1.5 eV": 0.49}, "shares_at_the_fermi_level_percent": {"Fe 3d": 35, "Al 3p": 28, "Y 4d": 27, "the rest": 10}, "states_at_the_fermi_level_per_eV_per_atom_of_its_element": {"Y 4d": 0.51, "Fe 3d": 0.66, "Al 3p": 0.17}}, "structure": {"cell": {"a": 8.284, "b": 3.973, "c": 10.881}, "sites": [["Y", "4c", 0.1885, 0.25, 0.0089], ["Fe", "4c", 0.1248, 0.25, 0.3588], ["Al", "4c", 0.0494, 0.25, 0.5821], ["Al", "4c", 0.3484, 0.25, 0.7227], ["Al", "4c", 0.3957, 0.25, 0.2769]], "relaxed_in": "r²SCAN", "starting_structure": "a calculated one from the Alexandria database"}, "ground_state": {"method": "r²SCAN", "program": "our DFT code", "energy_above_hull_meV_per_atom": 88, "magnetic_order": "antiferromagnetic"}, "notes_on_the_results": {"notes": ["Within 1.5 eV of the Fermi level the density of states, per eV and atom and averaged over about 0.1 eV, is highest (1.00) at −1.15 eV. Within 1.5 eV of the Fermi level it is lowest (0.36) at +1.35 eV."]}, "run_times": {"this_property": ["Our DFT code, r²SCAN single point with density of states (20 atoms, 180 k-points, 816-point k-mesh for the density of states, spin-polarised): 3.9 min on 16 vCPUs (AMD EPYC)."]}}